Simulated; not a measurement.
{"formula": "C9H6Cl2N2S", "space_group": "P2_1/c", "property": "relaxed structure and formation energy", "method": {"name": "r²SCAN+rVV10", "program": "dft", "known_error": "On molecular and organic crystals with hydrogen in our tests, none with a Hubbard U, it put 14 formation energies 0.1 eV per atom below their measured enthalpies, and made volumes 5% too small, on average. Its competing phases and elements may have used any of our builds. Put on one zero, their energies agreed within 0.13 meV per atom in nine of ten, but about one magnetic run in fifty ended in another state."}, "notes": ["The hull is built from a list of measured and predicted phases of these elements, in the same method. Most of those were relaxed by a learned potential and then loosely by DFT, which in a few left the potential's cell as it was.", "The formation energy leaves out zero-point energy, which matters with so much hydrogen, and in our tests those of compounds rich in N–H bonds lay 0.06 to 0.19 eV per atom below their measured enthalpies.", "The cohesive energy is relative to free atoms, and not to free molecules.", "An organic compound can lie far above the hull and still keep, since its bonds change only over high barriers.", "The groups are judged by their atoms' distances, and leave out bonds to metals.", "A label such as C1 counts that element's sites, in the structure's order.", "The formation energy is relative to graphite, H₂ molecules, N₂ molecules, orthorhombic S₈ and Cl₂ molecules.", "Our list of phases has no other structure of this formula, so none was compared.", "In a crystal of molecules, the gap in r²SCAN+rVV10 was typically 35 to 45% narrower than by G₀W₀ in our tests."], "structure": {"cell": {"a": 12.903, "b": 9.922, "c": 7.487, "beta": 91.96}, "sites": [["C", "4e", 0.0207, 0.1981, 0.1015], ["C", "4e", 0.0593, 0.6201, 0.3467], ["C", "4e", 0.097, 0.6404, 0.8862], ["C", "4e", 0.2393, 0.0211, 0.38], ["C", "4e", 0.2821, 0.506, 0.7146], ["C", "4e", 0.301, 0.0911, 0.5069], ["C", "4e", 0.3819, 0.0338, 0.1766], ["C", "4e", 0.4009, 0.132, 0.4715], ["C", "4e", 0.4404, 0.1028, 0.3061], ["H", "4e", 0.0596, 0.5145, 0.3125], ["H", "4e", 0.0984, 0.1616, 0.08], ["H", "4e", 0.0917, 0.05, 0.4857], ["H", "4e", 0.2352, 0.5578, 0.6131], ["H", "4e", 0.4124, 0.0128, 0.0467], ["H", "4e", 0.4477, 0.1837, 0.5723], ["N", "4e", -0.0004, 0.6672, 0.919], ["N", "4e", 0.1388, 0.5172, 0.9184], ["S", "4e", 0.1677, 0.7192, 0.3193], ["Cl", "4e", 0.2538, 0.1254, 0.7159], ["Cl", "4e", 0.4349, 0.6566, 0.2381]], "relaxed_in": "r²SCAN+rVV10", "before_relaxation": {"source": "a measured one from the Crystallography Open Database", "space_group": "P2_1/c", "cell": {"a": 13.027, "b": 10.118, "c": 7.716, "beta": 91.97}, "sites": [["C", "4e", 0.0171, 0.2014, 0.1017], ["C", "4e", 0.0615, 0.6264, 0.3504], ["C", "4e", 0.0985, 0.6408, 0.8932], ["C", "4e", 0.2399, 0.0184, 0.3829], ["C", "4e", 0.2816, 0.5093, 0.7237], ["C", "4e", 0.3007, 0.0889, 0.5023], ["C", "4e", 0.3797, 0.0295, 0.1853], ["C", "4e", 0.3985, 0.1302, 0.4652], ["C", "4e", 0.437, 0.0993, 0.3065], ["H", "4e", 0.0583, 0.5359, 0.3307], ["H", "4e", 0.0819, 0.1658, 0.085], ["H", "4e", 0.1018, 0.0391, 0.4684], ["H", "4e", 0.2423, 0.5552, 0.6407], ["H", "4e", 0.4067, 0.0086, 0.0787], ["H", "4e", 0.4378, 0.1782, 0.5462], ["N", "4e", 0.0028, 0.6658, 0.9217], ["N", "4e", 0.1401, 0.5195, 0.922], ["S", "4e", 0.1695, 0.7222, 0.3307], ["Cl", "4e", 0.2543, 0.1254, 0.7046], ["Cl", "4e", 0.4402, 0.6532, 0.2404]]}}, "values": {"formation_energy_eV_per_atom": -0.017, "energy_above_hull_meV_per_atom": 315, "cohesive_energy_eV_per_atom": 4.95, "band_gap_eV": 2.73, "gap_is_direct": true, "least_direct_gap_eV": 2.73, "density_g_per_cm3": 1.7, "volume_Å3_per_atom": 11.97, "magnetic_order": "none", "covalent_groups_of_non_metals_per_formula_unit": {"C9H6Cl2N2S": 1}, "dimensions_of_bonding": 0, "is_polar": false, "nearest_neighbours_Å": {"H–N": 1.04, "C–H": 1.08, "C–N": 1.32, "C–C": 1.36, "C–Cl": 1.73, "C–S": 1.73}, "neighbours": {"C1": "1 H at 1.08 Å, 1 C at 1.36 Å and 1 N at 1.37 Å (C–C–N 116°)", "C2": "1 H at 1.08 Å, 1 C at 1.36 Å and 1 S at 1.73 Å (C–C–S 110°)", "C3": "2 N at 1.32 and 1.35 Å (122° apart) and 1 S at 1.75 Å", "C4": "1 N at 1.39 Å and 2 C at 1.40 Å", "C5, C7 and C8": "1 H at 1.08 Å and 2 C at 1.38 to 1.40 Å (C–C–C 119 to 122°)", "C6 and C9": "2 C at 1.38 to 1.40 Å (121 to 122° apart) and 1 Cl at 1.73 to 1.74 Å", "H1, H2, H4, H5 and H6": "1 C at 1.08 Å", "H3": "1 N at 1.04 Å, facing 1 N at 1.82 Å (N–H···N 174°)", "N1": "2 C at 1.32 and 1.37 Å (111° apart)", "N2": "1 H at 1.04 Å and 2 C at 1.35 and 1.39 Å (C–N–C 125°)", "S": "2 C at 1.73 and 1.75 Å (89° apart)", "Cl1 and Cl2": "1 C at 1.73 to 1.74 Å"}, "lowest_mixture_of_other_formulas": [{"formula": "NH4Cl", "space_group": "P-43m", "share_of_atoms": 0.45, "formation_energy_eV_per_atom": -0.706, "structure_is_from": "the Materials Project"}, {"formula": "C", "share_of_atoms": 0.45}, {"formula": "S2Cl2", "space_group": "Fdd2", "share_of_atoms": 0.05, "formation_energy_eV_per_atom": -0.269, "structure_is_from": "the Materials Project"}, {"formula": "N2", "space_group": "P4_2/mnm", "share_of_atoms": 0.025, "formation_energy_eV_per_atom": -0.047, "structure_is_from": "the Materials Project"}, {"formula": "S", "share_of_atoms": 0.025}], "energy_above_that_mixture_meV_per_atom": 315}, "measured": ["Measured at an unlisted temperature: a = 13.027 Å, b = 10.118 Å, c = 7.716 Å and β = 91.97° (Babar et al., Acta Crystallographica E, 2012; COD 2236748). The relaxed volume is 5.8% smaller. In the measured cell, the relaxed fractional coordinates put every atom but H within 0.10 Å of its measured place, and every H within 0.27 Å. A measured place of H is often rough, above all where it was found with X-rays, which hardly see H and put it too near the atom that it is bonded to."], "notes_on_the_results": {"notes": ["DFT reaches this structure both by itself and after a learned potential has taken the relaxation's first steps. No distortion of lower symmetry was looked for, except any that an order of spins or orbitals brings, so the crystal may be unstable against one.", "Its volume ends 6% smaller than in the measured structure from which it began. The calculation leaves out thermal and zero-point expansion.", "The strongest bonds, judged by their lengths, form separate C₉H₆N₂SCl₂ groups, and the shortest contact between those is H–N at 1.82 Å. Between atoms other than H it is N–N at 2.86 Å.", "No moments survive from a start with parallel spins.", "The band gap is direct, at Γ. The valence bands are as high at a point near k = (0.24, 0, 0.31), to within 0.01 eV. Here k is in the reciprocal axes of the conventional cell."]}, "run_times": {"relaxation_and_ground_state": ["The learned potential PET-MAD, first guess at the structure, which DFT may not use (80 atoms): 32 s on 4 vCPUs (Intel Xeon).", "r²SCAN+rVV10 single point, 2 runs (80 atoms, 12 k-points, spin-polarised): 20 to 46 s each on 16 vCPUs (Intel Xeon).", "r²SCAN+rVV10 relaxation, 4 runs (80 atoms): from 24 s (12 k-points, 2 steps) to 45 s (8 k-points, 10 steps) on 16 vCPUs (Intel Xeon), summing to 2.5 min.", "r²SCAN+rVV10 single point with band energies, 2 runs (80 atoms, 12 k-points): 21 s (bands at 16 k-points) and 53 s (bands at 56 k-points) on 16 vCPUs (Intel Xeon).", "Together these used 80 vCPU-minutes."]}}